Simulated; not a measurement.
{"formula": "Eu2Ni12P7", "space_group": "P-6", "property": "relaxed structure and formation energy", "method": {"name": "r²SCAN", "program": "dft", "known_error": "On compounds other than oxides and halides in our tests, it missed measured formation enthalpies by 0.06 eV per atom and volumes by 1.6% on average. Its competing phases and elements may have used any of our builds. Put on one zero, their energies agreed within 0.13 meV per atom in nine of ten, but about one magnetic run in fifty ended in another state."}, "notes": ["A learned potential took the relaxation's first steps, and DFT finished it. No distortion of lower symmetry was looked for, except any that an order of spins or orbitals brings, so the crystal may be unstable against one.", "The hull is built from a list of measured and predicted phases of these elements, in the same method. Most of those were relaxed by a learned potential and then loosely by DFT, which in a few left the potential's cell as it was.", "In our tests the cohesive energies of 22 transition metals missed by 0.4 eV per atom on average, and a compound carries its elements' errors in proportion.", "The states at the Fermi level are averaged over about 0.1 eV.", "A label such as Eu1 counts that element's sites, in the structure's order.", "Our list of phases has no other structure of this formula, so none was compared.", "r²SCAN puts Eu's filled 4f levels too high, which narrows the gap of a compound of divalent Eu or closes it, and its volume can be 5% too small. It also binds trivalent Eu too weakly, by about 0.6 eV for each Eu atom beyond its usual error, in our test against measurement.", "r²SCAN can choose the wrong magnetic order in a metal."], "caution": "Some of these results are doubtful; see the notes after them.", "values": {"formation_energy_eV_per_atom": -0.729, "energy_above_hull_meV_per_atom": 47, "cohesive_energy_eV_per_atom": 4.72, "band_gap_eV": 0.0, "states_at_fermi_level_per_eV_per_atom": 0.74, "unenhanced_sommerfeld_coefficient_mJ_per_K2_per_mol_of_atoms": 1.74, "density_g_per_cm3": 7.77, "volume_Å3_per_atom": 12.46, "magnetic_order": "ferrimagnetic", "kind_of_order_is_decided_in_this_method": false, "net_moment_μB_per_formula_unit": 0.04, "dimensions_of_bonding": 3, "is_polar": false, "nearest_neighbours_Å": {"Ni–P": 2.14, "Eu–P": 2.88}, "neighbours": {"Eu1": "6 P at 2.92 Å, 12 Ni (6 at 3.03, 3 at 3.10 and 3 at 3.19 Å) and 2 Eu at 3.69 Å [EuP₆ trigonal prism; 3 more P at 3.72 Å]", "Eu2": "6 P at 2.88 Å, 9 Ni (6 at 2.98 and 3 at 3.11 Å) and 2 Eu at 3.69 Å [EuP₆ trigonal prism; 3 more P at 3.70 Å]", "Ni1 and Ni3": "4 P at 2.26 to 2.37 Å, 5 Ni at 2.47 to 2.84 Å and 3 Eu at 2.98 to 3.19 Å [NiP₄ tetrahedron, angles 107 to 114°]", "Ni2": "4 P (1 at 2.14, 1 at 2.20 and 2 at 2.33 Å), 7 Ni at 2.47 to 2.69 Å and 1 Eu at 3.10 Å [NiP₄ tetrahedron, angles 99 to 114°]", "Ni4": "5 P (1 at 2.26, 2 at 2.47 and 2 at 2.60 Å) and 9 Ni at 2.63 to 2.85 Å", "P1": "9 Ni (3 at 2.14 and 6 at 2.47 Å)", "P2": "7 Ni (5 at 2.20 to 2.28 and 2 at 2.60 Å) and 2 Eu at 2.88 Å", "P3": "7 Ni at 2.26 to 2.37 Å and 2 Eu at 2.92 Å"}, "lowest_mixture_of_other_formulas": [{"formula": "EuNi5P3", "space_group": "Cmcm", "share_of_atoms": 0.643, "formation_energy_eV_per_atom": -0.811, "structure_is_from": "the Materials Project"}, {"formula": "EuNi9P5", "space_group": "P6_3/mmc", "share_of_atoms": 0.357, "formation_energy_eV_per_atom": -0.712, "structure_is_by_analogy": true}], "energy_above_that_mixture_meV_per_atom": 47}, "structure": {"cell": {"a": 9.049, "c": 3.69}, "sites": [["Eu", "1a", 0, 0, 0], ["Eu", "1d", "1/3", "2/3", 0.5], ["Ni", "3j", 0.0965, 0.391, 0], ["Ni", "3j", 0.3948, 0.2128, 0], ["Ni", "3k", 0.0457, 0.7599, 0.5], ["Ni", "3k", 0.5482, 0.1242, 0.5], ["P", "1e", "2/3", "1/3", 0], ["P", "3j", 0.073, 0.6307, 0], ["P", "3k", 0.2664, 0.0381, 0.5]], "relaxed_in": "r²SCAN", "before_relaxation": {"source": "a calculated one from the Materials Project", "space_group": "P-6", "cell": {"a": 9.117, "c": 3.706}, "sites": [["Eu", "1a", 0, 0, 0], ["Eu", "1d", "1/3", "2/3", 0.5], ["Ni", "3j", 0.1001, 0.3902, 0], ["Ni", "3j", 0.3943, 0.2102, 0], ["Ni", "3k", 0.0439, 0.7587, 0.5], ["Ni", "3k", 0.5467, 0.119, 0.5], ["P", "1e", "2/3", "1/3", 0], ["P", "3j", 0.0703, 0.6272, 0], ["P", "3k", 0.2651, 0.0365, 0.5]]}}, "notes_on_the_results": {"notes": ["Another order lies about as low in the rougher runs, and the net moment is small, so the kind of order isn't decided.", "Through its 6 P, each Eu shares faces with 2 Eu, edges with 12 Ni, and corners with 18 Ni. Through their 4 P, Ni1 and Ni3 each share edges with 3 Eu and 5 Ni, and corners with 2 Eu and 14 Ni (Ni–P–Ni 107 to 148°). Through its 4 P, Ni2 shares edges with 1 Eu and 7 Ni, and corners with 4 Eu and 12 Ni (Ni–P–Ni 105 to 148°). Through its 5 P, Ni4 shares edges with 1 Eu and 11 Ni, and corners with 4 Eu and 12 Ni (Ni–P–Ni 108 to 141°).", "The formation energy is relative to distorted bcc Eu (antiferromagnetic in r²SCAN), ferromagnetic fcc Ni and black P (measured enthalpies usually start from red P or else from white P, which lies higher).", "The relaxed crystal is itself among the listed phases, one from the Materials Project, and the Materials Project or the COD lists a sample in its space group.", "Its opposed Eu moments are equal, as in an antiferromagnet, and it counts as ferrimagnetic only because no symmetry relates their sites."]}, "run_times": {"relaxation_and_ground_state": ["r²SCAN single point (21 atoms, 54 k-points, spin-polarised): 46 s on 4 vCPUs (AMD EPYC).", "r²SCAN single point, 12 runs (spin-polarised): from 18 s (21 atoms, 275 k-points, light settings) to 4.2 min (42 atoms, 198 k-points, light settings) on 16 vCPUs (AMD EPYC), summing to 21 min.", "r²SCAN relaxation (21 atoms, 160 k-points, spin-polarised, 5 steps): 42 s on 16 vCPUs (AMD EPYC).", "r²SCAN single point with band energies (21 atoms, 504 k-points, bands at 132 k-points, spin-polarised): 2.1 min on 16 vCPUs (AMD EPYC).", "Together these used 6.5 vCPU-hours."]}}